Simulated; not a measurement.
{"formula": "LaAgInGa2", "space_group": "I-4m2", "property": "optical response and colour of a metal", "method": {"name": "r²SCAN", "program": "dft", "known_error": "In our tests on 21 metals, its reflectance near 633 nm missed the measured one by 4 percentage points in the median, but by 19 to 28 in copper, TiN and AuAl₂, and in an earlier test by 38 in VN."}, "notes": ["The spectrum is that of independent particles, without local fields or spin–orbit coupling. The free electrons' damping isn't calculated, but taken as 0.1 eV. The transitions between bands are smeared by 0.1 eV, and their lifetimes, which would smooth peaks and dips, are left out.", "A reflectance is a flat surface's at normal incidence, and the colour is that of its mirror reflection in daylight. They and ε are means over polarisations. The film is free-standing and has that mean ε, and the sunlight is AM1.5G. The sphere is far smaller than the wavelength, and a value for a range is a mean over photon energy. The dip is the lowest clear local minimum from 390 to 750 nm, and its place is only rough.", "r²SCAN puts the filled d bands of Ag too high, so any transitions from them begin too low, in a true metal by some tenths of an eV. r²SCAN misplaces the f levels of La, so the transitions from or to them are unreliable.", "The lowest plasmon is taken as the first energy at which ε₁ rises through zero with an ε₂ under 2, or under 5 if that zero is sharp. The strongest peak of energy loss can lie far higher. Over 8 eV ε₁ often grazes zero, so the plasmon can be many eV wide, and another zero could have counted. Its energy hasn't been tested against measurement."], "values": {"unscreened_plasma_energy_of_free_electrons_eV": 4.05, "least_unscreened_plasma_energy_over_polarisations_eV": 3.42, "polarisation_of_plasmon_and_onset": "across c", "lowest_plasmon_eV": 12.83, "interband_onset_eV": null, "reflectance_percent": {"450 nm": 56, "550 nm": 55, "633 nm": 53, "650 nm": 53}, "permittivity_at_633_nm": {"ε1": 4.5, "ε2": 22}, "dip_in_reflectance": {"wavelength_nm": 690, "reflectance_percent": 52}, "interband_ε2": {"0.5 eV": 31, "0.75 eV": 32, "1 eV": 35, "1.25 eV": 33, "1.5 eV": 23, "2 eV": 23, "3 eV": 15, "5 eV": 7.3}, "colour_CIELAB": {"L*": 79, "a*": 0, "b*": -1, "C*": 1}, "sunlight_absorbed_by_an_opaque_piece_percent": 43, "daylight_through_a_10_nm_film_percent": 20, "width_of_hyperbolic_range_eV": 0.0, "absorption_of_a_small_sphere_in_water_um2_per_um3": {"400 to 700 nm": 13, "700 to 1350 nm": 5.2}, "mean_interband_ε2_from_800_to_2500_nm": 31}, "structure": {"cell": {"a": 4.402, "c": 11.296}, "sites": [["La", "2a", 0, 0, 0], ["Ag", "2c", 0, 0.5, 0.25], ["In", "2d", 0, 0.5, 0.75], ["Ga", "4e", 0, 0, 0.3915]], "relaxed_in": "r²SCAN", "starting_structure": "a calculated one from the Alexandria database"}, "ground_state": {"method": "r²SCAN", "program": "dft", "energy_above_hull_meV_per_atom": 0, "magnetic_order": "none"}, "notes_on_the_results": {"notes": ["The free electrons' plasma energy is 4.05 eV (4.3 across c and 3.4 along c). The plasmon is given for light polarised across c, where the crystal conducts best. That polarisation's ε₁ first rises through zero at 0.67 eV, but with an ε₂ of 29 that is too damped to count as a plasmon. The lowest zero that is sharp, or has little loss, is the plasmon at 12.83 eV.", "Up to 8 eV, the mean ε₂ of the transitions between bands has a local peak of 38 at 0.9 eV. For light polarised across c, the ε₂ of the transitions between bands is already over 1 at 0.3 eV, the lowest energy that is looked at, so no onset is given. A clear window, in which it stays under 1 just above the plasmon, is looked for only where the plasmon lies under 5 eV.", "At 633 nm, by axis, ε is 8.5 + 22i across c and −3.4 + 24i along c. Depending on the polarisation, it reflects 51% across c and 59% along c, a contrast of 8 points.", "The absorption of a small sphere of it in water has no strong, clear peak between 0.5 and 5 eV, but rises to 71 μm² per μm³ by 5 eV. The sphere's plasmon needs ε₁ near −3.5 and a small ε₂.", "From 1.52 eV to 2.51 eV, ε₁ is negative for one polarisation and positive for another. But to count as hyperbolic it has to be larger in size than ε₂ in both, and no such range is 0.05 eV wide. Within that stretch it comes nearest at 2.12 eV, where ε is 5.3 + 24i across c and −3.8 + 21i along c."]}, "run_times": {"this_property": ["r²SCAN single point with independent-particle optics (5 atoms, 576 k-points, 44 empty bands, k·p interpolation between the k-points): 4.7 min on 4 vCPUs (AMD EPYC)."]}}